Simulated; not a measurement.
{"formula": "LaZn4Ga2", "space_group": "Cmmm", "property": "optical response and colour of a metal", "method": {"name": "r²SCAN", "program": "dft", "known_error": "In our tests on 21 metals, its reflectance near 633 nm missed the measured one by 4 percentage points in the median, but by 19 to 28 in copper, TiN and AuAl₂, and in an earlier test by 38 in VN."}, "notes": ["The spectrum is that of independent particles, without local fields or spin–orbit coupling. The free electrons' damping isn't calculated, but taken as 0.1 eV. The transitions between bands are smeared by 0.1 eV, and their lifetimes, which would smooth peaks and dips, are left out.", "A reflectance is a flat surface's at normal incidence, and the colour is that of its mirror reflection in daylight. They and ε are means over polarisations. The film is free-standing and has that mean ε, and the sunlight is AM1.5G. The sphere is far smaller than the wavelength, and a value for a range is a mean over photon energy.", "r²SCAN misplaces the f levels of La, so the transitions from or to them are unreliable.", "The lowest plasmon is taken as the first energy at which ε₁ rises through zero with an ε₂ under 2, or under 5 if that zero is sharp. The strongest peak of energy loss can lie far higher. Over 8 eV ε₁ often grazes zero, so the plasmon can be many eV wide, and another zero could have counted. Its energy hasn't been tested against measurement."], "structure": {"cell": {"a": 4.245, "b": 14.074, "c": 4.213}, "sites": [["La", "2a", 0, 0, 0], ["Zn", "4i", 0, 0.3065, 0], ["Zn", "4j", 0, 0.187, 0.5], ["Ga", "4j", 0, 0.4103, 0.5]], "relaxed_in": "r²SCAN", "starting_structure": "a calculated one from the Alexandria database"}, "values": {"unscreened_plasma_energy_of_free_electrons_eV": 5.64, "least_unscreened_plasma_energy_over_polarisations_eV": 5.42, "polarisation_of_plasmon_and_onset": "none, as they are those of the mean ε", "lowest_plasmon_eV": 12.99, "interband_onset_eV": null, "reflectance_percent": {"450 nm": 63, "550 nm": 61, "633 nm": 63, "650 nm": 62}, "permittivity_at_633_nm": {"ε1": -0.45, "ε2": 33}, "interband_ε2": {"0.5 eV": 38, "0.75 eV": 27, "1 eV": 26, "1.25 eV": 29, "1.5 eV": 30, "2 eV": 32, "3 eV": 20, "5 eV": 5.6}, "plasmonic_quality_−ε1/ε2_at_633_nm": 0.01, "colour_CIELAB": {"L*": 83, "a*": 2, "b*": 0, "C*": 2}, "sunlight_absorbed_by_an_opaque_piece_percent": 36, "daylight_through_a_10_nm_film_percent": 15, "width_of_hyperbolic_range_eV": 0.0, "absorption_of_a_small_sphere_in_water_um2_per_um3": {"400 to 700 nm": 10, "700 to 1350 nm": 4.5}, "mean_interband_ε2_from_800_to_2500_nm": 29}, "ground_state": {"method": "r²SCAN", "program": "dft", "energy_above_hull_meV_per_atom": 57, "magnetic_order": "none"}, "notes_on_the_results": {"notes": ["The free electrons' plasma energy is 5.64 eV (5.4 along a, 6.0 along b and 5.5 along c). The mean ε₁ first rises through zero at 1.26 eV, but with an ε₂ of 30 that is too damped to count as a plasmon. The lowest zero that is sharp, or has little loss, is the plasmon at 12.99 eV.", "Up to 8 eV, the mean ε₂ of the transitions between bands has a local peak of 32 at 1.9 eV. It is already over 1 at 0.3 eV, the lowest energy that is looked at, so no onset is given. A clear window, in which it stays under 1 just above the plasmon, is looked for only where the plasmon lies under 5 eV.", "At 633 nm, by axis, ε is −1.5 + 33i along a, −9.6 + 26i along b and 9.8 + 38i along c. Depending on the polarisation, it reflects 62% along a, 65% along b and 61% along c, a contrast of 5 points by the unrounded values.", "The absorption of a small sphere of it in water has no strong, clear peak between 0.5 and 5 eV, but rises to 62 μm² per μm³ by 5 eV. The sphere's plasmon needs ε₁ near −3.5 and a small ε₂.", "From 1.04 eV to 2.08 eV, ε₁ is negative for one polarisation and positive for another. But to count as hyperbolic it has to be larger in size than ε₂ in both, and no such range is 0.05 eV wide. Within that stretch it comes nearest at 1.90 eV, where ε is −0.07 + 33i along a, −9.4 + 28i along b and 12 + 35i along c."]}, "run_times": {"this_property": ["r²SCAN single point with independent-particle optics (7 atoms, 450 k-points, 94 bands, k·p interpolation between the k-points): 84 s on 4 vCPUs (AMD EPYC)."]}}